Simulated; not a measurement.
{"formula": "TlPt2Se3", "space_group": "P-3m1", "property": "point defect", "of": {"defect": "P on Se's site"}, "method": {"name": "HSE06 supercell at one k-point, with the atoms held where r²SCAN left them after a search in PBEsol, and corrected for its size", "program": "VASP 6.6.1, with our DFT code for the band gap and the permittivities, our DFT code for the step to the valence-band top, and pydefect 0.10.1 for the correction", "known_error": "Only two deep acceptors' levels were checked, which were 0.06 and 0.13 eV deeper than measured. Any check of this hybrid's levels against measurement, here or in the notes, used r²SCAN's step from the supercell's highest filled level to the valence-band top. None was repeated with the hybrid's own step, which is used here. That step is calculated in our DFT code, and is taken to be the same in VASP."}, "notes": ["Charges from +1 to −1 were calculated, in a supercell of 48 atoms whose images lie 9.6 Å apart. There, at one mean-value k-point, away from Γ, VASP relaxed nine defect structures with PBEsol, and then, with r²SCAN, the best at each charge that the defect held. A relaxation stops, often at its first step in the second functional, once it is predicted to gain under 4 meV more in the first or 8 meV in the second, and that gain is counted. One that runs out of steps may have up to 50 meV left. The size correction (after Kumagai and Oba) uses a static permittivity of 18 to 20 by axis.", "Only the nearest neighbours are listed, so longer bonds may be left out."], "caution": "The crystal's structure or ground state is in some doubt; see the notes after the results.", "structure": {"cell": {"a": 7.465, "c": 6.019}, "sites": [["Tl", "2d", "1/3", "2/3", 0.3448], ["Pt", "1a", 0, 0, 0], ["Pt", "3e", 0.5, 0, 0], ["Se", "6i", 0.1695, 0.8305, 0.7916]], "relaxed_in": "r²SCAN", "starting_structure": "a calculated one from the Materials Project"}, "values": {"host_band_gap_eV": 0.99, "stable_charges": null, "transition_levels": [{"charges": "0/-1", "above_valence_band_eV": 0.37, "below_conduction_band_eV": 0.62}]}, "ground_state": {"method": "r²SCAN", "program": "our DFT code", "energy_above_hull_meV_per_atom": 0, "magnetic_order": "none"}, "notes_on_the_results": {"notes": ["VASP then ran HSE06 on three of the defect's structures and on the perfect cell, with the atoms held. Those are the states that were stable in r²SCAN or might become so, and the hybrid hasn't tested any other charge. The valence-band top is the perfect cell's highest level, moved by HSE06's own step from its k-point to the true top, and the gap of 1.0 eV is HSE06's by our DFT code. These values leave out spin–orbit coupling, which narrows the ground state's gap by 0.03 eV. The step from the perfect cell's highest filled level to the valence-band top is 0.38 eV, by two HSE06 runs in our DFT code on r²SCAN's structures: the perfect supercell at its one k-point, and the crystal's own cell on a k-mesh. Having only one k-point shifts that level, usually downwards through the exact exchange, and counting the step from it cancels that error.", "The level (0/−1) lies 0.37 eV above the valence-band top and 0.62 eV below the conduction-band bottom. It isn't known whether the defect can turn positive.", "At a charge of −1, it has 3 Pt at 2.35 to 2.42 Å, where Se had 3 Pt at 2.48 to 2.53 Å. At a charge of 0, with one unpaired electron, it has 3 Pt at 2.30 to 2.36 Å, where Se had 3 Pt at 2.48 to 2.53 Å, and lies 0.3 Å off the site.", "With two or more holes, this defect may have a lower structure than the search found, since the atoms around it can then bond or move in more ways than were tried. So the values that this is likeliest to change aren't given, and the others are for the structures that were found.", "The remaining notes are on the crystal's structure and ground state.", "Without spin–orbit coupling, a narrow gap in r²SCAN of a compound of Sb, Te, Hg or Tl can be too wide as well as too narrow."]}, "run_times": {"this_property": ["Our DFT code, r²SCAN single point, 2 runs (12 atoms): 5 s (36 k-points) and 16 s (150 k-points) on 4 vCPUs.", "Our DFT code, HSE06 single point with band energies (12 atoms, 80 k-points, bands at 7 k-points): 3.2 min on 16 vCPUs (AMD EPYC).", "Our DFT code, HSE06 single point (12 atoms, 80 k-points): 78 s on 16 vCPUs (AMD EPYC).", "Our DFT code, r²SCAN single point with band energies (12 atoms, 80 k-points, bands at 4 k-points): 11 s on 4 vCPUs (AMD EPYC).", "Our DFT code, r²SCAN DFPT Γ-point phonons, permittivity and Born charges with their ground state (12 atoms, 5×5×5 k-mesh, 175-point k-mesh for the density and further k-points of its own for the field's response): 99 s on 16 vCPUs (AMD EPYC).", "pydefect, finite-size charge corrections, 10 runs: 2 to 3 s each on 4 vCPUs, summing to 25 s.", "Our DFT code, HSE06 single point of the perfect supercell for the step to the valence-band top (48 atoms, 1 k-point): 2.0 min on 16 vCPUs (Intel Xeon).", "Our DFT code, HSE06 single point with band edges for the step to the valence-band top (12 atoms, 64 k-points): 2.9 min on 16 vCPUs (Intel Xeon).", "Its runs, timed or not, include those on the perfect crystal, and the semilocal search for the defect's structures."]}}